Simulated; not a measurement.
{"formula": "La4N2Br", "space_group": "R-3m", "property": "magnetic ground state among collinear orders", "method": {"name": "r²SCAN+rVV10", "program": "dft", "known_error": "On metals with no moment on V to Ni or in an f shell in our tests, it told rightly whether a magnet has a net moment or is an antiferromagnet in 4 of 7, gave moments to 7 of 18 that have no magnetic order, and made weak magnets' moments several times too large. Its competing phases and elements may have used any of our builds. Put on one zero, their energies agreed within 0.13 meV per atom in nine of ten, but about one magnetic run in fifty ended in another state."}, "notes": ["The moments are spins alone, and a site's is that within a sphere whose radius is about 0.4 of its atom's shortest bond.", "A label such as La1 counts that element's sites, in the structure's order.", "r²SCAN+rVV10 can give a metal moments that are too large, or that the real one lacks, and can choose the wrong order."], "caution": "Some of these results are doubtful; see the notes after them.", "structure": {"cell": {"a": 3.755, "c": 42.031}, "sites": [["La", "6c", 0, 0, 0.1226], ["La", "6c", 0, 0, 0.2764], ["N", "6c", 0, 0, 0.4215], ["Br", "3a", 0, 0, 0]], "relaxed_in": "r²SCAN+rVV10", "starting_structure": "a calculated one from the Alexandria database"}, "values": {"magnetic_order": "antiferromagnetic", "kind_of_order_is_decided_in_this_method": true, "net_moment_μB_per_formula_unit": 0.0, "site_moments_μB": {"La1": [0.06, -0.06]}, "list_of_orders": [{"order": "the ground state's order (spins opposed in 2/3 of the La1–La1 pairs at 3.77 Å, all at 5.66 Å and all at 10.26 Å)", "energy_meV_per_magnetic_atom": -21}, {"order": "spins opposed in 2/3 of the La1–La1 pairs at 3.77 Å, all at 5.66 Å and none at 10.26 Å", "energy_meV_per_magnetic_atom": -21}, {"order": "spins opposed in 2/3 of the La1–La1 pairs at 3.77 Å, 2/3 at 5.66 Å and all at 10.26 Å", "energy_meV_per_magnetic_atom": -16.9}, {"order": "parallel spins", "energy_meV_per_magnetic_atom": 0}]}, "ground_state": {"method": "r²SCAN+rVV10", "program": "dft", "energy_above_hull_meV_per_atom": 26}, "notes_on_the_results": {"notes": ["By their coarse meshes of k-points, the list's energies can be several meV off.", "Spins are opposed in 2/3 of the La1–La1 pairs at 3.76 Å and in 1/3 at 4.29 Å. The spins form (012) layers 1.6 Å apart, two up and two down.", "This is the lowest state found from ten collinear starts. The list's distances and energies, per magnetic atom, are from rougher runs with fewer k-points, on the structure relaxed from parallel spins. With the two compared states relaxed and with the full k-points, this state lies 25 meV per magnetic atom below parallel spins. Most of the moment lies outside the spheres of the atoms that count as magnetic, so these energies aren't couplings between those atoms' spins. The list leaves out further states, from +0.1 up. The atoms that count as magnetic here are half of the La."]}}